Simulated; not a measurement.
{"formula": "BiGaAl2O6", "space_group": "C2/c", "property": "Bader charges", "method": {"name": "r²SCAN, with Bader's analysis of the density", "program": "our DFT code", "known_error": "In our tests on over 100 crystals, our DFT code's and VASP's mean charges of an element differed by 0.01 e in the median, and by about 0.3 e at most, in perchlorates, where our DFT code's match a calculation with all the electrons."}, "notes": ["Sites are numbered by element in the order of the structure's list, and are given only where an element's atoms differ by 0.05 e or more.", "A Bader charge is not an oxidation state: in a salt it's usually smaller, and in an alloy it also counts how the atoms share the space.", "Our own script averages the atoms' charges, and gives any maximum of the density on a bond between two like atoms of a non-metal or metalloid to those atoms.", "The values leave out spin–orbit coupling.", "The remaining notes are on the crystal's structure and ground state.", "With spin–orbit coupling a gap in r²SCAN is usually too narrow, so it needn't be nearer the real one than the gap without."], "structure": {"cell": {"a": 8.661, "b": 10.683, "c": 6.055, "beta": 116.12}, "sites": [["Bi", "4e", 0, 0.1044, 0.25], ["Ga", "4e", 0, 0.7965, 0.25], ["Al", "8f", 0.1288, 0.4261, 0.1688], ["O", "8f", 0.1003, 0.2671, 0.059], ["O", "8f", 0.1199, 0.4514, 0.4595], ["O", "8f", 0.1317, 0.0782, 0.6875]], "relaxed_in": "r²SCAN", "starting_structure": "a calculated one from the Alexandria database"}, "values": {"mean_charges_e": {"Bi": 2.02, "Ga": 1.93, "Al": 2.58, "O": -1.52}, "charges_of_unlike_sites_e": {"O1": -1.44, "O2": -1.7, "O3": -1.42}, "mean_basin_volumes_Å3": {"Bi": 18.5, "Ga": 9.4, "Al": 3.4, "O": 15.2}}, "ground_state": {"method": "r²SCAN", "program": "our DFT code", "energy_above_hull_meV_per_atom": 112, "magnetic_order": "none"}, "notes_on_the_results": {"notes": ["The remaining notes are on the crystal's structure and ground state.", "Without spin–orbit coupling, a wide gap in r²SCAN of an oxide of Bi is typically within about 10% of the measured edge of absorption."]}, "run_times": {"this_property": ["Our DFT code, r²SCAN single point with Bader charges (20 atoms, 150 k-points): 10 s on 16 vCPUs (AMD EPYC)."]}}